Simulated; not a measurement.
{"formula": "Ag6ClF5", "space_group": "C2/m", "property": "relaxed structure and formation energy", "method": {"name": "r²SCAN", "program": "dft", "known_error": "On oxides and halides in our tests, it missed measured formation enthalpies by 0.07 eV per atom and volumes by 1% on average. Its competing phases and elements may have used any of our builds. Put on one zero, their energies agreed within 0.13 meV per atom in nine of ten, but about one magnetic run in fifty ended in another state."}, "notes": ["The hull is built from a list of measured and predicted phases of these elements, in the same method. Most of those were relaxed by a learned potential and then loosely by DFT, which in a few left the potential's cell as it was.", "In our tests the cohesive energies of 22 transition metals missed by 0.4 eV per atom on average, and a compound carries its elements' errors in proportion.", "A label such as Ag1 counts that element's sites, in the structure's order.", "The formation energy is relative to fcc Ag, Cl₂ molecules and F₂ molecules.", "r²SCAN puts Cu's and Ag's filled d levels too high, so such a compound's gap is typically 1 to 2 eV too narrow, and can close."], "caution": "Some of these results are doubtful; see the notes after them.", "structure": {"cell": {"a": 5.568, "b": 11.22, "c": 6.437, "beta": 113.02}, "sites": [["Ag", "4i", 0.288, 0, 0.7547], ["Ag", "8j", 0.2238, 0.3219, 0.7323], ["Cl", "2a", 0, 0, 0], ["F", "2d", 0, 0.5, 0.5], ["F", "4g", 0, 0.3243, 0], ["F", "4h", 0, 0.1561, 0.5]], "relaxed_in": "r²SCAN", "before_relaxation": {"source": "a calculated one from the Alexandria database", "space_group": "C2/m", "cell": {"a": 6.218, "b": 11.003, "c": 6.243, "beta": 110.39}, "sites": [["Ag", "4i", 0.2657, 0, 0.7371], ["Ag", "8j", 0.2364, 0.3229, 0.7439], ["Cl", "2a", 0, 0, 0], ["F", "2d", 0, 0.5, 0.5], ["F", "4g", 0, 0.3351, 0], ["F", "4h", 0, 0.167, 0.5]]}}, "values": {"formation_energy_eV_per_atom": -1.067, "energy_above_hull_meV_per_atom": 6, "cohesive_energy_eV_per_atom": 2.98, "band_gap_eV": 0.19, "gap_is_direct": false, "least_direct_gap_eV": 0.31, "density_g_per_cm3": 6.98, "volume_Å3_per_atom": 15.42, "magnetic_order": "none", "dimensions_of_bonding": 3, "is_polar": false, "nearest_neighbours_Å": {"Ag–F": 2.37, "Ag–Cl": 2.65}, "neighbours": {"Ag1": "5 F (1 at 2.37, 2 at 2.50 and 2 at 2.51 Å), 1 Cl at 2.65 Å and 3 Ag (1 at 3.12 and 2 at 3.19 Å) [AgF₅Cl octahedron, angles 83 to 103°]", "Ag2": "5 F at 2.41 to 2.54 Å, 1 Cl at 2.69 Å and 4 Ag (1 at 3.05, 1 at 3.19 and 2 at 3.22 Å) [AgF₅Cl octahedron, angles 79 to 103°]", "Cl": "6 Ag (2 at 2.65 and 4 at 2.69 Å)", "F1": "6 Ag (2 at 2.37 and 4 at 2.52 Å)", "F2": "6 Ag (2 at 2.44, 2 at 2.49 and 2 at 2.51 Å)", "F3": "6 Ag (2 at 2.41, 2 at 2.50 and 2 at 2.54 Å)"}, "lowest_mixture_of_other_formulas": [{"formula": "AgF", "space_group": "P6_3/mmc", "share_of_atoms": 0.833, "formation_energy_eV_per_atom": -1.159, "structure_is_from": "our own calculations"}, {"formula": "AgCl", "space_group": "Fm-3m", "share_of_atoms": 0.167, "formation_energy_eV_per_atom": -0.642, "structure_is_from": "the Materials Project"}], "energy_above_that_mixture_meV_per_atom": 6}, "notes_on_the_results": {"notes": ["DFT reaches this structure both by itself and after a learned potential has taken the relaxation's first steps. No distortion of lower symmetry was looked for, except any that an order of spins or orbitals brings, so the crystal may be unstable against one.", "With a gap as narrow as this crystal's, r²SCAN can put the wrong valley lowest, as it does in Ge.", "In a separate calculation of its elastic constants at 0 K, a strain lowered the structure's energy, so it came out mechanically unstable. These values are for it undistorted.", "Through its 1 Cl and 5 F, each Ag shares edges with 12 Ag, and corners with 6 Ag (Ag–F/Cl–Ag 169 to 180°).", "The AgF in the mixture lies 20 meV per atom below a measured form, which is in space group Fm-3m (COD 9008598).", "Another structure of this formula, one built by analogy with a form of Ag₆BrF₅, in space group P-1, is level with the crystal, and has nearly the same volume.", "No lower state came from starting with parallel or opposed spins.", "The band gap is indirect, from a point near k = (0.16, 0.51, 0.15) to Γ. The least direct gap lies at Γ. Here k is in the reciprocal axes of the conventional cell."]}, "run_times": {"relaxation_and_ground_state": ["The learned potential PET-MAD, first guess at the structure, which DFT may not use (12 atoms): 12 s on 4 vCPUs (Intel Xeon).", "r²SCAN single point, 8 runs (12 atoms): from 15 s (80 k-points, light settings) to 45 s (6×6×6 k-mesh) on 4 vCPUs (Intel Xeon), summing to 3.8 min.", "r²SCAN single point, 2 runs (12 atoms, 288 k-points): 12 to 17 s each on 16 vCPUs (Intel Xeon).", "r²SCAN relaxation, 3 runs (12 atoms): from 13 s (108 k-points, 2 steps) to 26 s (108 k-points, 8 steps) on 16 vCPUs (Intel Xeon), summing to 57 s.", "r²SCAN relaxation (12 atoms, 48 k-points, 5 steps): 26 s on 4 vCPUs (Intel Xeon).", "r²SCAN single point with band energies (12 atoms, 120 k-points, bands at 204 k-points): 15 s on 16 vCPUs (Intel Xeon).", "r²SCAN single point with band energies, 2 runs (12 atoms, 120 k-points): 23 s (bands at 17 k-points) and 24 s (bands at 37 k-points) on 4 vCPUs (Intel Xeon).", "Together these used 48 vCPU-minutes."]}}